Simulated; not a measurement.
{"material": "amorphous As₁₄Sn₁₁Te₇₅", "nominal_atomic_percent": {"As": 14.0, "Sn": 11.0, "Te": 75.0}, "how_its_cells_were_made": "A learned potential (a NEP) cooled 6 melts of about 100 atoms (starting temperature 1200 K) at 0.7 K/ps, under 0.3 GPa, and another, PET-MAD, annealed them. VASP, in r²SCAN+rVV10 without spin, then relaxed each glass's atoms and volume at 0 K. The melts were cooled under a load, which was chosen to bring six trial glasses near their measured densities. So fast a quench leaves more disorder than a real glass has, and the composition may really crystallise or unmix.", "cell": "Number 1 of 6. One cell's values scatter about the glass's.", "atoms_in_the_cell": {"As": 14, "Sn": 11, "Te": 75}, "structure": {"method": "A learned potential's quench, last relaxed in r²SCAN+rVV10 by our DFT code.", "cubic_cell_side_angstrom": 15.147, "positions_angstrom": {"As": [[3.65, 8.27, 7.37], [12.29, 5.38, 0.54], [10.98, 12.07, 5.32], [7.38, 2.83, 10.19], [7.26, 8.47, 14.58], [12.88, 10.91, 4.21], [9.9, 1.43, 1.59], [5.06, 1.77, 7.52], [1.56, 0.57, 6.32], [12.35, 0.78, 13.7], [10.94, 8.16, 13.57], [9.1, 2.27, 12.06], [8.35, 12.97, 10.81], [9.22, 6.92, 14.8]], "Sn": [[10.51, 8.56, 6.84], [4.19, 4.07, 3.9], [6.86, 7.11, 5.78], [13.81, 14.55, 2.95], [2.23, 0.67, 0.39], [11.9, 14.58, 11.42], [7.1, 10.92, 6.6], [9.34, 4.94, 2.89], [0.6, 14.65, 12.14], [3.55, 13.09, 8.21], [1.49, 5.62, 0.11]], "Te": [[6.45, 13.38, 4.96], [1.63, 4.25, 8.58], [3.88, 1.29, 5.2], [0.94, 11.66, 0.97], [3.28, 13.64, 2.05], [14.18, 14.17, 14.44], [0.25, 12.1, 5.13], [12.84, 8.33, 4.93], [10.45, 12.29, 12.21], [12.51, 6.03, 13.08], [3.64, 3.27, 1.03], [15.0, 3.64, 10.65], [12.27, 2.15, 2.66], [8.06, 6.3, 11.71], [11.37, 1.66, 5.57], [10.37, 14.73, 14.91], [4.4, 6.39, 13.39], [14.17, 14.49, 9.85], [0.59, 8.91, 12.92], [10.3, 13.68, 3.33], [12.67, 4.46, 8.11], [5.09, 6.97, 10.76], [13.95, 3.09, 0.27], [13.99, 8.61, 9.02], [9.61, 8.54, 11.35], [7.13, 3.07, 6.46], [7.28, 12.51, 2.37], [13.81, 10.16, 0.02], [6.86, 2.79, 3.67], [5.26, 11.01, 9.11], [6.75, 8.8, 1.99], [2.45, 10.2, 11.04], [1.28, 8.38, 6.15], [6.65, 0.52, 0.52], [8.35, 5.04, 9.22], [8.17, 10.9, 14.35], [2.45, 7.42, 9.84], [1.48, 2.22, 12.38], [5.13, 12.25, 0.55], [2.82, 13.01, 12.35], [5.21, 9.34, 5.03], [13.32, 14.85, 5.87], [9.6, 3.53, 0.04], [10.51, 7.48, 1.84], [9.65, 5.91, 5.71], [11.85, 11.17, 1.79], [7.14, 15.12, 12.95], [0.36, 2.95, 6.53], [11.55, 10.81, 8.47], [6.68, 11.15, 11.79], [10.29, 1.22, 9.95], [12.52, 5.28, 5.47], [9.33, 12.53, 8.32], [0.99, 1.19, 2.99], [11.73, 6.8, 9.21], [4.63, 5.82, 7.03], [7.86, 8.59, 8.27], [2.26, 0.4, 8.87], [2.84, 7.55, 1.91], [4.72, 0.76, 11.86], [3.08, 12.66, 5.47], [6.48, 3.25, 0.33], [13.47, 9.79, 11.48], [0.15, 4.38, 2.54], [6.14, 14.55, 7.95], [1.27, 10.14, 3.29], [14.25, 6.92, 1.48], [1.08, 11.04, 8.8], [11.39, 3.7, 11.55], [9.25, 10.15, 4.68], [1.89, 6.25, 4.39], [3.53, 8.88, 14.27], [5.15, 3.54, 11.36], [6.62, 6.09, 2.68], [8.98, 15.14, 5.3]]}}, "density": {"method": "The volume that VASP's r²SCAN+rVV10 gave after the learned potential's quench.", "known_error": "It was about 4% under the measured density in 32 chalcogenide glasses and films.", "g_per_cm3": 5.7}, "thermal_conductivity": {"method": "Calculated by the harmonic theory of Allen and Feldman, in r²SCAN+rVV10 without spin, by our plane-wave PAW DFT code. That relaxed the cell's atoms again at its volume, to 0.003 eV/Å, and found its force constants by perturbation theory, at 300 eV and Γ. They were interpolated to 4×4×4 wavevectors. The long-ranged forces of the Born charges are left out in this cell, where the filled and empty levels at that k-point, which may be a defect's, lie within 0.5 eV, and the levels there are smeared by 0.05 eV. A mode's diffusivity sums its couplings to the others by the heat flux, and we gave that sum's delta function a Gaussian's standard deviation of 0.26 meV, which is four spacings of the lower half of the modes. The modes have Bose–Einstein statistics, and the structure is frozen at every temperature. Anharmonicity, the long free paths of sound waves, any electrons' heat and a film's interfaces are left out.", "known_error": "It usually reads low, and it failed its check on changes. For about 35 chalcogenide glasses and films at room temperature, it gave a median of about 0.75 of the measured value, and 0.6 to 1.15 for eight in ten. Most bulk selenides read about 0.7, as did Ge₂Sb₂Te₅, the best-measured film, while one laboratory's films and two Te-rich glasses mostly read high. It followed the changes among bulk Ge–Ga–Se glasses, but among like tellurides it did worse than assuming none. Other temperatures are unchecked, and many such glasses soften or crystallise below 600 K.", "at_300_k_w_per_m_k": 0.138, "along_x_y_and_z_at_300_k_w_per_m_k": [0.153, 0.135, 0.126], "by_temperature_w_per_m_k": {"100 K": 0.131, "150 K": 0.135, "200 K": 0.137, "250 K": 0.138, "300 K": 0.138, "400 K": 0.139, "500 K": 0.139, "600 K": 0.139}}, "run_times": ["r²SCAN+rVV10 relaxation, perturbation theory and Allen–Feldman sums in our DFT code (100 atoms): 3,003 s on 16 vCPUs (AMD EPYC)."]}